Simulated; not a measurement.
{"formula": "AgNO3", "space_group": "R3c", "property": "piezoelectric response", "method": {"name": "r²SCAN, from the Berry phases and stresses of strained cells, the Born charges and the vibrations at Γ, at 0 K", "program": "dft", "known_error": "In our tests of r²SCAN on three crystals like wurtzite, d₃₃ was 2 to 20% from the measured one, and a soft crystal's coefficients, or those whose electrons' and atoms' parts largely cancel, can be much further off."}, "notes": ["The coefficients are the independent ones of one domain, in Voigt's notation, with x along a and y in the plane of a and b. e is for a held strain, and d for a free crystal.", "The remaining notes are on the crystal's structure and ground state.", "r²SCAN puts Cu's and Ag's filled d levels too high, so such a compound's gap is typically 0.8 to 1.5 eV too narrow, and can close."], "values": {"largest_longitudinal_e_C_per_m2": 0.69, "largest_longitudinal_d_pC_per_N": 24.7, "largest_shear_d_pC_per_N": 35.6, "size_of_hydrostatic_d_pC_per_N": 22.7, "largest_longitudinal_g_mV_m_per_N": 299, "largest_thickness_coupling_k2_percent": 19.6, "largest_shear_thickness_coupling_k2_percent": 10.6, "largest_clamped_film_e31f_C_per_m2": 0.46, "largest_harvesting_figure_GPa": 3.2, "e_C_per_m2": {"e15": 0.23, "e22": -0.18, "e31": -0.43, "e33": -0.69}, "d_pC_per_N": {"d15": 35.5, "d22": -1.4, "d31": 1.0, "d33": -24.7}, "elastic_constants_GPa": {"C11": 63.2, "C12": 41.6, "C13": 21.6, "C33": 29.8, "C44": 6.2, "C14": 4.4}}, "structure": {"cell": {"a": 5.155, "c": 16.388}, "sites": [["Ag", "6a", 0, 0, 0], ["N", "6a", 0, 0, 0.2246], ["O", "18b", 0.1263, 0.3981, 0.3907]], "relaxed_in": "r²SCAN", "starting_structure": "a calculated one from the Materials Project"}, "ground_state": {"method": "r²SCAN", "program": "dft", "energy_above_hull_meV_per_atom": 0, "magnetic_order": "none"}, "notes_on_the_results": {"notes": ["The longitudinal e is largest in size along c, at −0.69 C/m². Of that, +0.06 comes from the electrons with the atoms held, and −0.75 from the atoms' shifts, which follow the vibration at 60 cm⁻¹ (59% O, 30% Ag and 11% N, by kinetic energy).", "A plate's most nearly longitudinal thickness vibration has a coupling k² of up to 19.6%, with the plate's normal along c. Along it, the static permittivity with the cell held is 7.5, and the stiffness against stretching is 30 GPa. A shear thickness vibration's k² is up to 10.6%, with the normal along (x, y, z) = (0.00, 1.00, 0.00). Its motion is along (x, y, z) = (0.00, 0.09, 1.00), with an e of 0.21 C/m² in size and a stiffness at zero field of 5.8 GPa. The static permittivity along that normal is 7.4.", "In a film that its substrate holds in the plane, the transverse coefficient e₃₁,f, which is the charge on its faces for a stretch in the plane, is up to 0.46 C/m² in size, with the film's normal along (x, y, z) = (0.00, −0.87, 0.49). With that normal, e₃₁,f is −0.46 C/m² for a stretch along (x, y, z) = (0.00, 0.49, 0.87), against −0.41 for one across that. Of the −0.46, +0.03 comes from the electrons with the atoms held, and −0.49 from the atoms' shifts. The harvesting figure e₃₁,f²/ε is up to 3.2 GPa, with the normal along (x, y, z) = (0.00, −0.87, 0.49), where the film's relative permittivity is 7.5.", "In size, the largest longitudinal d is 24.7 pC/N, along c. The largest voltage coefficient g of a plate with electrodes on its faces, which is d over the free crystal's permittivity, both along its normal, is 299 mV m/N, along c. The largest shear coefficient of any cut is 35.6 pC/N in size, with the field along a, and the shear in a plane that contains the field. The hydrostatic coefficient, which is the polarisation that an equal pressure on all sides gives, is 22.7 pC/N in size. For a field along the polar axis, in whichever sense gives the larger result, the least of the three principal strain coefficients is −1.0 pC/N."]}, "run_times": {"this_property": ["r²SCAN DFPT Γ-point phonons, permittivity and Born charges with their ground state (10 atoms, 128 k-points, 128-point k-mesh for the density and further k-points of its own for the field's response): 27 s on 4 vCPUs (AMD EPYC 9R45).", "r²SCAN single point with Berry-phase polarisation, 5 runs (10 atoms, 5×5×5 k-mesh): 8 to 13 s each on 4 vCPUs (AMD EPYC), summing to 56 s.", "Together these used 5.5 vCPU-minutes."]}}